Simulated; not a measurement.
{"material": "amorphous Al₆₉Ti₃₁ oxide", "nominal_atomic_percent": {"Al": 25.99, "O": 62.34, "Ti": 11.68}, "how_its_cells_were_made": "The learned potential PET-MAD-S 1.6 cooled 6 melts of about 100 atoms (starting temperature 2900 to 3600 K) at 64 to 80 K/ps, with its pressure corrected to DFT's, to 45% of their starting temperature, and then to 300 K in a few ps. VASP, in r²SCAN+rVV10 without spin, then relaxed each glass's atoms and volume at 0 K. Springs kept the hot anions from pairing. So fast a quench leaves more disorder than a real glass has, and the composition may really crystallise or unmix.", "cells": 6, "density": {"method": "The volume that VASP's r²SCAN+rVV10 gave after the learned potential's quench.", "known_error": "It was 4% from the measured density (root mean square) in 45 oxide glasses and dense films.", "g_per_cm3": 3.47}, "thermal_conductivity": {"method": "Calculated by the harmonic theory of Allen and Feldman, in r²SCAN+rVV10 without spin, by our plane-wave PAW DFT code. That relaxed each cell's atoms again at its volume, to 0.003 eV/Å, and found its force constants by perturbation theory, at 500 eV and Γ. They were interpolated to 4×4×4 wavevectors, with the long-ranged forces of the Born charges. A mode's diffusivity sums its couplings to the others by the heat flux, and we gave that sum's delta function a Gaussian's standard deviation of 1.4 to 1.5 meV, which is four spacings of the lower half of the modes. The modes have Bose–Einstein statistics, and the structure is frozen at every temperature. Anharmonicity, the long free paths of sound waves, any electrons' heat and a film's interfaces are left out.", "known_error": "It usually reads low, and it failed its check on films. For about 55 bulk oxide glasses at room temperature, it gave a median 0.8 of the measured value, and 0.65 to 1.1 for eight in ten. About a quarter of those were measured as diffusivities, which we multiplied by our own heat capacities. For 19 oxide and nitride films the median was 0.8 too, but that range was 0.5 to 1.6, and it predicted the changes between one laboratory's films no better than assuming none. In–Zn and In–Ga–Zn oxides read 0.45 to 0.75, and no oxide of Hf or Zr could be checked. Other temperatures are nearly unchecked, and the cold values can be much lower still, as Si₃N₄'s was at 100 K.", "numerical_tests": "In tests on three to fourteen oxide cells each, other k-points, a higher cutoff or HSE06 moved the value at 300 K by under 2%. Twice the atoms moved Al₂O₃'s by 2%, and SiO₂'s by −1 ± 8%. VASP's force constants, with our own sum, agreed within 3% in two cells.", "cautions": ["Some of these results are doubtful; see the notes after them."], "at_300_k_w_per_m_k": 1.42, "its_standard_error_over_the_cells": 0.03, "by_cell_at_300_k_w_per_m_k": {"1": 1.31, "2": 1.5, "3": 1.38, "4": 1.45, "5": 1.47, "6": 1.4}, "thermal_diffusivity_at_300_k_mm2_per_s": 0.554, "by_temperature_w_per_m_k": {"100 K": 0.556, "150 K": 0.872, "200 K": 1.11, "250 K": 1.29, "300 K": 1.42, "400 K": 1.59, "500 K": 1.68, "600 K": 1.74}, "notes_on_the_results": {"cautions": ["In cells 2 and 4, some interpolated modes away from Γ are imaginary, and are left out.", "In cells 2, 3, 4 and 6, halving or doubling the Gaussian changes the value at 100 K by 11 to 15%."]}}, "minimum_thermal_conductivity": {"method": "Cahill and Pohl's formula, for comparison, with the speeds of sound from Voigt's averages of VASP's r²SCAN+rVV10 elastic constants. For those a learned potential proposed how the ions follow a strain.", "known_error": "For about 75 oxides and nitrides, the value at 300 K was a median 1.0 times the measured one, and 0.7 to 1.6 for eight in ten. Such cells' Young's moduli average about a fifth under the measured ones, so the speeds are probably a tenth low.", "longitudinal_and_transverse_speeds_km_per_s": [7.52, 4.02], "at_300_k_w_per_m_k": 1.4, "at_high_temperature_w_per_m_k": 1.8}, "thermodynamics": {"method": "Our harmonic sums over the same r²SCAN+rVV10 modes of our DFT code, at constant volume.", "known_error": "They weren't checked against measurements. They leave out anharmonicity, expansion, the glass transition and the configurational entropy.", "heat_capacity_j_per_g_k": {"100 K": 0.221, "150 K": 0.388, "200 K": 0.532, "250 K": 0.648, "300 K": 0.738, "400 K": 0.861, "500 K": 0.934, "600 K": 0.98}, "vibrational_entropy_at_300_k_j_per_k_and_mole_of_atoms": 14.1, "zero_point_energy_mev_per_atom": 86.0}, "vibrations": {"method": "Our sums over the same harmonic r²SCAN+rVV10 modes and Allen–Feldman diffusivities of our DFT code, with the cells pooled. A participation ratio is 1 where all atoms share a mode's energy equally.", "known_error": "They weren't checked against measurements. In four cells of various glasses, VASP's wavenumbers agreed within about 5 cm⁻¹ (root mean square). So small a cell describes the lowest band poorly, and overstates a localised mode's participation ratio.", "columns": ["per cent of the modes", "their mean diffusivity in mm²/s", "per cent of the conductivity at 300 K", "their mean participation ratio at Γ", "per cent of the infrared intensity at Γ, by the Born charges of every cell"], "by_wavenumber_per_cm": {"0 to 100": [2.6, 1.317, 9.1, 0.3, 0.6], "100 to 200": [11.7, 0.714, 21.5, 0.45, 2.5], "200 to 300": [15.7, 0.61, 22.9, 0.49, 7.2], "300 to 400": [15.2, 0.566, 18.6, 0.49, 14.2], "400 to 500": [13.4, 0.478, 11.9, 0.46, 16.6], "500 to 600": [12.0, 0.404, 7.6, 0.43, 18.5], "600 to 700": [10.4, 0.302, 4.0, 0.35, 18.6], "700 to 800": [8.6, 0.271, 2.4, 0.27, 11.0], "800 to 900": [7.1, 0.274, 1.6, 0.23, 7.1], "900 to 1000": [2.8, 0.237, 0.4, 0.09, 3.0], "1000 to 1100": [0.6, 0.136, 0.0, 0.03, 0.8]}}, "dielectric_response": {"method": "Perturbation theory in r²SCAN+rVV10 by our DFT code, on a shifted 2×2×2 mesh, with the ions' part from the harmonic modes at Γ. One soft mode can dominate that part in a cell, so these are medians over every cell.", "known_error": "These weren't themselves checked against measurements. In 356 oxide cells both constants were a median 2% above those of a method in VASP, whose static constant erred by about 25% against measured oxides. That one was 1.6 to 1.8 times too high for five of nine films with much La or Zr, and only 0.4 to 0.6 of the four highest measured constants, those of Nb₂O₅, SrTa₂O₆, LaLuO₃ and a bismuth borate.", "electronic_dielectric_constant": 3.69, "static_dielectric_constant": 13.8, "mean_born_charges_e": {"Al": 2.99, "O": -2.08, "Ti": 4.41}}, "run_times": ["r²SCAN+rVV10 relaxation, perturbation theory with a field and Allen–Feldman sums in our DFT code, 6 runs (98 to 101 atoms): 317 to 527 s each on 16 vCPUs (AMD EPYC)."]}